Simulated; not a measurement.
{"material": "amorphous SiO₂/largely crystalline HfO₂ with an oxide layer of Li", "family": "dipole layers between amorphous silica and largely crystalline hafnia", "design": {"dopant": "Li", "codopant": null, "share": 50}, "added_cations_1e14_per_cm2": {"Li": 7.26}, "method": "Learned potentials made this structure. NEP89 quenched the two films, and PET-MAD relaxed them, and then, with every mass set to 25 u, melted the middle of the stack at 5000 K, held it at 3200 K for 4.5 ps, cooled it to 1400 K in 9 ps and then to 100 K, and relaxed it. r²SCAN at 500 eV (PAW, Γ point, dipole correction) then relaxed it for up to 12 steps, towards 0.12 eV/Å. Atoms tagged 0 stayed where the potentials put them, and those tagged 2 moved as one body. The undoped stacks' and crystalline oxides' values were calculated beforehand in the DFT code, with the same PAW files. A threshold shift is the vacuum step of a blank, which is the same stack with a layer of HfO₂, less this stack's.", "check_against_measurements": "This method missed its check: for six elements, differences between mean shifts were 0.32 V off, where 0.25 was allowed and predicting no change gives 0.44. That supports a large change's direction, and not its size. The other quantities are unchecked. No measured shift was compared for Li.", "limits": "There is no silicon channel, gate metal or fixed charge, and the layer was put at the interface by hand. The potentials have no explicit long-range electrostatics. PET-MAD's energies favour large dipoles more than r²SCAN's do, so it probably exaggerates differences between layers. The slab's free faces can set its gap. The melt's height is fixed by an assumed volume for each oxide, which the added thickness mostly repeats.", "note": "This is one small glass. Its step scatters from glass to glass by 0.6 to 1.2 V, depending on the layer, so only the mean of many is a prediction. A state's shares are as the DFT code divides it among the atoms, and another division would give other shares.", "zero_of_the_shifts": "The blank only adds HfO₂ to HfO₂, which should shift nothing, yet its vacuum step lies 0.26 ± 0.05 V from that of the stack with no layer, for an unknown cause. So the zero of these shifts is unsure by about that much, and those from the blank were mostly more negative than the measured ones.", "threshold_shift_of_all_cells_V": {"mean": -0.852, "standard_error": 0.079, "cells": 126, "mean_from_the_stack_with_no_layer": -0.586}, "r2SCAN": {"vacuum_step_hafnia_less_silica_eV": -1.381, "slab_gap_eV": 2.833, "highest_filled_state_shares": {"O": 0.92, "Si": 0.02, "Hf": 0.0, "Li": 0.06}, "lowest_empty_state_shares": {"O": 0.41, "Si": 0.0, "Hf": 0.58, "Li": 0.0}, "threshold_shift_V": -0.178, "largest_force_left_eV_per_angstrom": 0.111, "dopants": {"Li": {"effective_coordination_number": 3.08, "oxygen_bond_angstrom": 1.93, "share_of_its_oxygens_on_Si": 0.79, "share_of_its_oxygens_on_Hf": 0.58}}, "Si_O_Si_bridges": 40, "oxygens_on_one_Si": 16, "O_O_bonds": 0}, "structure_from_the_learned_potentials": {"cell_angstrom": [10.5, 10.5, 27.0], "elements": "O O Si O O O O Si Si O O Si O O O Si O O Si Si Si O O Si O O O Si O O Si Si O O O O O Si Si O O O Si Si O O Si O O Si O O O O O O O O O Si O Si Si O O O O Si Si O O Si O Hf O Hf O Hf Hf O O Hf Hf O O O O Hf O O O O O O O Hf O Hf O Hf O Hf O O Hf O O Hf O O O Hf O Hf O O O O O Hf O O O Hf O O O O Hf Hf O Hf Hf Hf O O O Hf O O O O O Hf Li O Li Li O Li Li O O Li Li Li", "tags": "011101000101001110010010000011001100010010101110111010100001101011110111112211121121222211222112111112122111222222221111121112121221121222211222111111111111", "positions_angstrom": [[2.293, 9.936, 7.088], [7.413, 0.42, 10.228], [3.975, 5.934, 14.508], [2.838, 5.867, 10.565], [10.026, 10.475, 7.293], [9.547, 8.358, 11.17], [7.614, 9.796, 5.984], [3.198, 8.731, 6.494], [0.568, 2.601, 8.561], [4.177, 1.946, 12.934], [9.346, 1.275, 5.196], [4.726, 0.637, 12.125], [1.461, 1.271, 8.569], [9.196, 4.045, 5.328], [7.491, 5.439, 14.58], [6.73, 5.977, 9.596], [7.303, 9.058, 12.08], [6.15, 9.936, 8.14], [1.002, 10.329, 7.988], [8.355, 4.123, 14.997], [3.392, 6.002, 7.37], [3.493, 7.612, 7.646], [7.702, 6.542, 12.337], [0.441, 7.893, 5.693], [5.853, 1.203, 6.178], [0.282, 7.858, 7.335], [1.754, 5.787, 7.436], [6.083, 5.442, 6.635], [5.299, 5.887, 10.387], [4.801, 0.462, 10.469], [0.398, 6.431, 8.145], [9.341, 2.633, 6.117], [7.517, 4.642, 9.861], [4.23, 3.508, 10.612], [2.081, 8.043, 5.422], [0.166, 2.857, 7.019], [4.703, 9.292, 6.012], [4.016, 4.944, 9.971], [6.062, 10.117, 6.524], [10.09, 9.16, 5.112], [0.81, 5.065, 12.079], [6.029, 2.026, 8.639], [1.353, 6.168, 11.03], [9.2, 10.286, 5.888], [0.862, 9.401, 9.394], [1.51, 3.627, 9.354], [10.432, 0.663, 12.974], [9.614, 5.577, 7.55], [0.581, 2.161, 12.878], [6.647, 5.63, 13.183], [9.774, 2.434, 9.488], [6.267, 6.156, 8.078], [3.118, 4.838, 13.673], [4.55, 5.86, 6.169], [0.782, 10.234, 11.912], [10.116, 6.56, 5.182], [7.469, 5.895, 5.862], [5.995, 3.833, 6.639], [8.076, 2.392, 7.097], [6.062, 0.54, 9.359], [3.895, 10.042, 13.008], [9.087, 5.544, 5.973], [7.589, 0.119, 11.816], [3.85, 4.76, 8.34], [8.906, 0.78, 12.391], [1.494, 7.758, 11.562], [6.236, 4.203, 12.605], [0.535, 8.97, 10.93], [6.465, 2.39, 7.121], [7.465, 7.395, 9.938], [0.364, 6.398, 9.734], [8.043, 7.796, 11.38], [3.085, 7.302, 14.716], [3.497, 0.932, 14.665], [4.756, 0.608, 19.878], [8.248, 1.87, 21.457], [0.94, 7.862, 16.543], [1.295, 6.089, 17.568], [1.175, 3.936, 13.806], [6.494, 3.021, 21.886], [6.454, 1.923, 17.712], [6.731, 8.642, 16.766], [9.994, 4.456, 20.355], [10.188, 10.123, 17.838], [4.755, 5.858, 19.873], [10.0, 0.579, 21.831], [1.244, 0.613, 19.874], [4.75, 7.117, 21.454], [10.323, 10.316, 14.374], [2.057, 10.392, 15.851], [10.003, 8.271, 21.884], [8.251, 8.586, 20.071], [4.752, 8.585, 20.066], [6.33, 9.864, 18.238], [7.309, 2.862, 14.885], [4.748, 1.87, 21.457], [4.613, 10.194, 15.965], [4.763, 6.2, 17.782], [6.285, 4.683, 18.123], [2.598, 3.332, 16.697], [0.889, 2.434, 17.152], [1.245, 1.87, 21.456], [8.591, 7.548, 16.624], [1.244, 3.337, 20.065], [1.247, 7.121, 21.451], [3.081, 9.844, 18.194], [4.562, 5.111, 15.928], [9.866, 9.257, 16.049], [6.504, 0.58, 21.829], [4.747, 3.332, 20.062], [2.997, 5.828, 21.816], [10.0, 9.708, 20.358], [8.243, 5.863, 19.874], [2.996, 4.451, 20.352], [8.245, 3.336, 20.067], [1.239, 5.861, 19.871], [4.977, 7.726, 16.38], [2.989, 4.732, 18.18], [2.252, 2.503, 14.832], [8.184, 5.911, 17.782], [6.576, 7.152, 18.166], [2.998, 8.268, 21.882], [3.154, 1.908, 18.101], [4.786, 0.771, 17.743], [3.008, 7.217, 17.888], [6.498, 5.828, 21.83], [10.049, 5.317, 18.211], [6.498, 8.27, 21.888], [3.06, 8.591, 16.379], [6.503, 9.703, 20.36], [8.256, 0.612, 19.876], [1.442, 0.697, 17.779], [6.188, 3.385, 16.513], [6.496, 4.455, 20.357], [4.502, 2.287, 15.985], [9.995, 3.022, 21.884], [2.998, 0.579, 21.825], [8.249, 7.118, 21.458], [2.996, 3.02, 21.882], [5.288, 6.422, 13.648], [8.018, 9.978, 16.035], [1.25, 8.588, 20.06], [9.994, 5.829, 21.826], [3.001, 9.704, 20.357], [8.555, 3.563, 8.958], [6.317, 0.825, 12.552], [4.264, 3.782, 12.476], [6.215, 3.724, 10.798], [9.798, 4.064, 14.401], [3.001, 8.292, 12.903], [2.966, 2.516, 9.582], [1.498, 4.917, 15.939], [8.218, 4.249, 16.625], [6.383, 2.538, 13.348], [0.241, 3.326, 10.865], [7.962, 0.687, 17.915]]}, "structure_after_r2SCAN": {"cell_angstrom": [10.5, 10.5, 27.0], "elements": "O O Si O O O O Si Si O O Si O O O Si O O Si Si Si O O Si O O O Si O O Si Si O O O O O Si Si O O O Si Si O O Si O O Si O O O O O O O O O Si O Si Si O O O O Si Si O O Si O Hf O Hf O Hf Hf O O Hf Hf O O O O Hf O O O O O O O Hf O Hf O Hf O Hf O O Hf O O Hf O O O Hf O Hf O O O O O Hf O O O Hf O O O O Hf Hf O Hf Hf Hf O O O Hf O O O O O Hf Li O Li Li O Li Li O O Li Li Li", "tags": "011101000101001110010010000011001100010010101110111010100001101011110111112211121121222211222112111112122111222222221111121112121221121222211222111111111111", "positions_angstrom": [[2.293, 9.936, 7.088], [7.47, 0.409, 10.182], [4.085, 6.121, 14.404], [2.886, 5.995, 10.465], [10.026, 10.475, 7.293], [9.603, 8.442, 11.154], [7.614, 9.796, 5.984], [3.198, 8.731, 6.494], [0.568, 2.601, 8.561], [4.309, 2.062, 12.856], [9.346, 1.275, 5.196], [4.813, 0.716, 12.092], [1.461, 1.271, 8.569], [9.196, 4.045, 5.328], [7.538, 5.543, 14.595], [6.777, 6.012, 9.584], [7.381, 9.107, 12.087], [6.15, 9.936, 8.14], [1.002, 10.329, 7.988], [8.518, 4.269, 14.955], [3.392, 6.002, 7.37], [3.493, 7.612, 7.646], [7.849, 6.591, 12.326], [0.441, 7.893, 5.693], [5.853, 1.203, 6.178], [0.282, 7.858, 7.335], [1.754, 5.787, 7.436], [6.083, 5.442, 6.635], [5.35, 5.926, 10.383], [4.859, 0.482, 10.454], [0.398, 6.431, 8.145], [9.341, 2.633, 6.117], [7.563, 4.675, 9.848], [4.243, 3.584, 10.623], [2.081, 8.043, 5.422], [0.166, 2.857, 7.019], [4.703, 9.292, 6.012], [4.052, 5.008, 9.957], [6.062, 10.117, 6.524], [10.09, 9.16, 5.112], [0.895, 5.165, 12.02], [6.029, 2.026, 8.639], [1.414, 6.27, 10.98], [9.2, 10.286, 5.888], [0.898, 9.395, 9.362], [1.498, 3.651, 9.339], [10.521, 0.794, 12.885], [9.614, 5.577, 7.55], [0.647, 2.297, 12.816], [6.747, 5.726, 13.159], [9.781, 2.428, 9.498], [6.267, 6.156, 8.078], [3.232, 5.028, 13.566], [4.55, 5.86, 6.169], [0.857, 10.35, 11.824], [10.116, 6.56, 5.182], [7.469, 5.895, 5.862], [5.995, 3.833, 6.639], [8.076, 2.392, 7.097], [6.101, 0.542, 9.344], [3.961, 10.161, 12.99], [9.087, 5.544, 5.973], [7.669, 0.165, 11.772], [3.85, 4.76, 8.34], [8.981, 0.86, 12.325], [1.548, 7.846, 11.538], [6.336, 4.29, 12.606], [0.586, 9.049, 10.906], [6.465, 2.39, 7.121], [7.51, 7.432, 9.93], [0.369, 6.455, 9.731], [8.114, 7.853, 11.356], [3.216, 7.496, 14.618], [3.629, 1.123, 14.593], [4.932, 0.887, 19.745], [8.424, 2.148, 21.324], [1.112, 8.076, 16.441], [1.473, 6.318, 17.45], [1.299, 4.096, 13.73], [6.67, 3.3, 21.753], [6.601, 2.188, 17.64], [6.887, 8.887, 16.634], [10.17, 4.734, 20.222], [10.373, 10.321, 17.769], [4.932, 6.136, 19.74], [10.177, 0.858, 21.698], [1.421, 0.892, 19.741], [4.926, 7.396, 21.321], [10.462, 10.455, 14.281], [2.191, 10.616, 15.761], [10.18, 8.549, 21.751], [8.428, 8.864, 19.938], [4.929, 8.863, 19.933], [6.488, 10.112, 18.108], [7.521, 2.976, 14.843], [4.925, 2.149, 21.324], [4.779, 10.425, 15.854], [4.932, 6.455, 17.652], [6.457, 4.949, 17.976], [2.771, 3.566, 16.583], [1.049, 2.67, 17.021], [1.422, 2.149, 21.323], [8.754, 7.774, 16.464], [1.421, 3.616, 19.932], [1.423, 7.4, 21.318], [3.255, 10.094, 18.073], [4.661, 5.332, 15.821], [10.02, 9.448, 15.979], [6.681, 0.858, 21.696], [4.924, 3.61, 19.929], [3.174, 6.107, 21.683], [10.177, 9.986, 20.225], [8.42, 6.142, 19.741], [3.173, 4.73, 20.219], [8.422, 3.615, 19.934], [1.416, 6.14, 19.738], [5.133, 7.964, 16.254], [3.156, 4.98, 18.059], [2.415, 2.709, 14.729], [8.35, 6.146, 17.642], [6.756, 7.41, 18.029], [3.174, 8.546, 21.749], [3.313, 2.151, 17.978], [4.951, 1.014, 17.628], [3.183, 7.463, 17.777], [6.675, 6.107, 21.697], [10.213, 5.599, 18.084], [6.674, 8.548, 21.755], [3.214, 8.812, 16.271], [6.68, 9.982, 20.227], [8.432, 0.891, 19.743], [1.6, 0.938, 17.658], [6.348, 3.605, 16.403], [6.673, 4.733, 20.224], [4.667, 2.517, 15.881], [10.172, 3.3, 21.751], [3.174, 0.857, 21.692], [8.426, 7.396, 21.325], [3.173, 3.298, 21.749], [5.409, 6.58, 13.543], [8.202, 10.245, 15.991], [1.426, 8.866, 19.927], [10.171, 6.108, 21.693], [3.177, 9.982, 20.224], [8.534, 3.518, 8.948], [6.408, 0.89, 12.505], [4.386, 3.896, 12.476], [6.253, 3.785, 10.801], [9.934, 4.307, 14.304], [3.066, 8.437, 12.836], [2.984, 2.594, 9.563], [1.65, 5.139, 15.826], [8.427, 4.409, 16.578], [6.582, 2.609, 13.31], [0.239, 3.384, 10.853], [8.124, 0.95, 17.77]]}, "run_times": ["melt and quench of 2 cells with the learned potential PET-MAD, 64 runs (156 atoms): 1,979 to 5,468 s each on 4 vCPUs (AMD EPYC, Intel Xeon).", "r²SCAN relaxation, 126 runs (156 atoms): 79 to 797 s each on 16 vCPUs (AMD EPYC, Intel Xeon).", "HSE06 single point, 4 runs (156 atoms): 360 to 636 s each on 16 vCPUs (AMD EPYC, Intel Xeon)."]}